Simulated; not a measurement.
{"formula": "Zr2VRh5", "space_group": "Pbam", "property": "electric field gradients and quadrupole couplings", "method": {"name": "r²SCAN", "program": "dft", "known_error": "In our tests on 74 crystals, none a known magnet or with a U, 83 quadrupole couplings lay typically 10% from the measured ones, but small ones can be far off, and in four salts with nearly degenerate d orbitals Fe's Mössbauer splittings were mostly 1.6 to 3 times too large."}, "notes": ["The gradients are for atoms at rest. Vzz is the tensor's principal value of largest size. A coupling is the size of eQVzz/h, for the isotope's tabulated quadrupole moment Q (Stone, IAEA, INDC(NDS)-0833, 2021). A site's number counts its element's sites in the structure's order.", "The gradients are those of the magnetic state, whose order, uneven filling of the orbitals or slight distortion can give a site a gradient or an asymmetry that the structure's symmetry forbids. Where it makes a site's atoms differ, the largest is given. An NQR line leaves out the hyperfine field of that order, which would split it."], "caution": "Some of these results are doubtful; see the notes after them.", "values": {"sites": {"Zr": {"Vzz_1e21_V_per_m2": -0.92, "asymmetry": 0.82, "isotope": "91Zr", "quadrupole_coupling_size_MHz": 3.91, "highest_NQR_line_MHz": 1.07}, "V": {"Vzz_1e21_V_per_m2": -2.64, "asymmetry": 0.94, "Vzz_axis": "along c", "isotope": "51V", "quadrupole_coupling_size_MHz": 3.32, "highest_NQR_line_MHz": 0.645}, "Rh1": {"Vzz_1e21_V_per_m2": -7.27, "asymmetry": 0.21}, "Rh2": {"Vzz_1e21_V_per_m2": 1.83, "asymmetry": 0.07}, "Rh3": {"Vzz_1e21_V_per_m2": -7.28, "asymmetry": 0.49}}}, "structure": {"cell": {"a": 5.532, "b": 10.795, "c": 4.133}, "sites": [["Zr", "4g", 0.1657, 0.3558, 0], ["V", "2b", 0, 0, 0.5], ["Rh", "2d", 0, 0.5, 0.5], ["Rh", "4g", 0.1778, 0.1011, 0], ["Rh", "4h", 0.0818, 0.7625, 0.5]], "relaxed_in": "r²SCAN", "starting_structure": "a guess, made by putting other elements into another crystal's structure, and relaxing or resizing it with learned potentials"}, "ground_state": {"method": "r²SCAN", "program": "dft", "energy_above_hull_meV_per_atom": 0, "magnetic_order": "ferromagnetic", "kind_of_order_is_decided_in_this_method": false}, "notes_on_the_results": {"notes": ["By Löwdin's projections, V's d orbitals hold 3.69 electrons, and dxy + dx²−y² − (dxz + dyz)/2 − dz² is −0.09, with z along the axis of Vzz. These counts move charge from anions to cations, so they compare only between sites with like neighbours, and to about 0.03 electron. A positive imbalance makes Vzz more positive, but uneven p orbitals, which aren't counted, often outweigh it.", "At Zr, Rh1, Rh2 and Rh3, a coarser mesh of k-points may change the gradient by up to a quarter, or by 0.04 × 10²¹ V/m² where it is small.", "Where the asymmetry is near 1, Vzz's sign and axis say little.", "The remaining notes are on the crystal's structure and ground state.", "The magnetic order is undecided, since the lowest states are too close to rank with confidence. DFT often gives a metal weak moments that the real one lacks, so this one's may not be real."]}, "run_times": {"this_property": ["r²SCAN single point with electric field gradients, 2 runs (16 atoms, spin-polarised): 66 s (378 k-points) and 1.9 min (780 k-points) on 16 vCPUs (AMD EPYC).", "r²SCAN single point (16 atoms, 384 k-points, spin-polarised): 83 s on 16 vCPUs (AMD EPYC).", "Together these used 70 vCPU-minutes."]}}